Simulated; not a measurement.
{"what": "The passage of one Ni atom through monolayer 1H-WS₂ with one S vacancy in the upper face.", "series": ["Metals through monolayer 1H-WS₂ with one S vacancy in the upper face (the metal changes)", "Ni through openings in monolayer 1H-WS₂ (the opening changes)", "Ni through sheets with one chalcogen vacancy in the upper face (the sheet changes)"], "method": "Plane-wave PAW DFT in our DFT code, with a smooth cutoff about 480 eV, Gaussian smearing of 0.01 eV, a dipole correction and a search for lower electronic states at each minimum and top. Structures, and every value that names no other method, are from r²SCAN+rVV10 on Γ alone, at its own lattice constant. The values of HSE06+rVV10, rev-vdW-DF2, RPBE are single points at those structures, and not their own minima or saddles. HSE06's rVV10 has our DFT code's own fitted damping. RPBE has no dispersion. Each value under energies includes the change that r²SCAN+rVV10 gave on a Γ-centred 3×3 k-mesh. The periodic cell is neutral, with one guest, and the sheet free-standing, with no substrate, metal film or field. Energies are static, with no zero-point or thermal terms, and with collinear spin and no spin–orbit coupling.", "search": "The learned potential PET-MAD-S 1.6 proposed the structures: it dropped the atom on up to ten spots of each face (or of one, where they're alike) and put it at 16 random places in the sheet, all within 2.4 Å of the defect's middle, and relaxed 14 ways through, of which 3 had their minima relaxed in DFT. The minima and tops given here were then relaxed in r²SCAN+rVV10, with every atom free and the cell fixed, the tops by a climbing elastic band. The atom was also dropped into the widest channel in r²SCAN+rVV10 itself. The path is the lowest over all those hops, which may be joined through copies by symmetry. Hops that looked far lower than the highest weren't climbed. No path was tried on which the atom stays behind in place of one of the sheet's, so a lower route may exist.", "lab_check": "The barriers are unchecked, as we found no measured one for a metal's passage through a known opening. Against related measurements, mostly on supported sheets or bulk crystals, r²SCAN+rVV10 missed two of our marks. Taking a top under the free atom's energy plus 0.3 eV as passable, it gave 4 of 5 reported outcomes (3 of them inferred with DFT's help), but not the only one that was blocked, Au at bilayer silica. For K on graphene it gave a binding 46% (0.46 eV) stronger, and a height just over 7% lower, than those on graphite, against marks of 25% and 7%. It met our marks on 6 bond lengths in graphene's holes (1.2% off on average; 4 are EXAFS fits of N-doped carbon powders) and on adatoms' sites and magnetism (5 of 6 right, but not Co's site).", "known_errors": "The search can miss a lower path or minimum. A second one, with other random starts and twice the effort, moved 5 of 58 random cases' barriers by over 0.1 eV: one down by 0.4 eV (53%), and four up by 8 to 14%. Another learned potential led DFT to a barrier over 0.1 eV lower in 2 of 27 (by 4 to 5%), and to such a deeper minimum in 1 of 28 (by 7% of its binding). Cells about twice as large moved 10 barriers by 0.05 eV on average (1.5% of their mean, but 45% of the smallest), and their binding energies by up to 7%, though the cases that depend most on the k-mesh weren't among them. In 4 cases VASP, on the same structures, differed by up to 0.02 eV in the barrier (at most 8%) and up to 0.13 eV in the binding energy (29% of that one).", "definitions": "A minimum counts if the guest has pulled none of the sheet's atoms from its place and lies within 3.2 Å of the defect's axis, or else only where no other was found. A landing is the lowest such one that an atom dropped from that side relaxed into, which can lie within the sheet, or at which the proposed paths stopped at over 2.1 Å from the middle on that side, if the way from there has the same top. A barrier is the path's top over that landing, so it leaves out the energy to get away again afterwards. The binding energy is the free atom's and the empty sheet's, less that of the deepest minimum that counts, which needn't lie on the path. A height is over the sheet's middle plane, as that lies about the atom. The solid metal is fcc Ni.", "empty_sheet": {"cell": "W27S53", "unstrained_lattice_constant_A": 3.17, "faces_are_alike": false, "widest_straight_channel_radius_to_the_nuclei_A": 1.76, "cell_moment_muB": {"r²SCAN+rVV10": 0.0, "HSE06+rVV10": 0.0, "rev-vdW-DF2": 0.0, "RPBE": 0.0}, "highest_filled_and_lowest_empty_level_from_the_upper_vacuum_eV": {"r²SCAN+rVV10": [-5.93, -4.42], "HSE06+rVV10": [-6.2, -4.24]}, "about": "This is the lowest form that was found from starts near the plain cut. One whose atoms have hopped to other sites could be lower.", "largest_move_as_the_opening_relaxed_A": 0.14}, "free_atom_moment_muB": {"r²SCAN+rVV10": 2.0, "HSE06+rVV10": 2.0, "rev-vdW-DF2": 2.0, "RPBE": 2.0}, "energies": {"barrier_from_above_eV": {"r²SCAN+rVV10": 4.75, "HSE06+rVV10": 5.04, "rev-vdW-DF2": 4.8, "RPBE": 5.1}, "barrier_from_below_eV": {"r²SCAN+rVV10": 3.52, "HSE06+rVV10": 3.6, "rev-vdW-DF2": 3.54, "RPBE": 3.9}, "binding_energy_eV": {"r²SCAN+rVV10": 4.25, "HSE06+rVV10": 3.53, "rev-vdW-DF2": 4.43, "RPBE": 3.58}, "top_over_the_free_atom_eV": {"r²SCAN+rVV10": 0.51, "HSE06+rVV10": 1.52, "rev-vdW-DF2": 0.37, "RPBE": 1.52}, "deepest_minimum_over_the_solid_metal_eV": {"r²SCAN+rVV10": 0.6}, "top_over_the_solid_metal_eV": {"r²SCAN+rVV10": 5.36}, "deepest_minimum_over_an_adatom_on_the_perfect_sheet_eV": {"r²SCAN+rVV10": -1.25, "HSE06+rVV10": -1.44, "rev-vdW-DF2": -1.27, "RPBE": -1.21}, "top_over_an_adatom_on_the_perfect_sheet_eV": {"r²SCAN+rVV10": 3.5, "HSE06+rVV10": 3.6, "rev-vdW-DF2": 3.54, "RPBE": 3.89}}, "agreement": {"barrier_from_above": "The 4 functionals span 0.35 eV (7% of r²SCAN+rVV10's value), and agree on the sign.", "binding_energy": "The 4 functionals span 0.90 eV (21% of r²SCAN+rVV10's value), and agree on the sign.", "top_over_the_free_atom": "The 4 functionals span 1.15 eV (225% of r²SCAN+rVV10's value), and agree on the sign."}, "rates": {"about": "log₁₀ of the passages a second of an atom at the upper landing, by Arrhenius's law with an assumed, and not calculated, attempt frequency of 10¹³ per second. It leaves out getting away on the far side, and the atom's leaving by easier ways.", "at_100_C": {"r²SCAN+rVV10": -51.2, "HSE06+rVV10": -55.1, "rev-vdW-DF2": -51.8, "RPBE": -55.9, "spread_in_decades": 4.7}, "at_400_C": {"r²SCAN+rVV10": -22.6, "HSE06+rVV10": -24.7, "rev-vdW-DF2": -22.9, "RPBE": -25.2, "spread_in_decades": 2.6}}, "landing_from_above": {"height_A": 1.7, "nearest_neighbours_A": {"W": [2.48, 2.48, 2.48]}, "guest_hirshfeld_moment_muB": 0.0, "guest_bader_charge_e": -0.05, "largest_move_of_a_sheet_atom_A": 0.06, "cell_moment_muB": {"r²SCAN+rVV10": 0.0, "HSE06+rVV10": 0.0, "rev-vdW-DF2": 0.0, "RPBE": 0.0}, "highest_filled_and_lowest_empty_level_from_the_upper_vacuum_eV": {"r²SCAN+rVV10": [-5.76, -4.23], "HSE06+rVV10": [-6.03, -4.1]}}, "landing_from_below": {"height_A": -2.5, "nearest_neighbours_A": {"S": [2.09, 2.09, 2.13], "W": [2.5]}, "guest_hirshfeld_moment_muB": 0.0, "guest_bader_charge_e": 0.39, "largest_move_of_a_sheet_atom_A": 0.11, "cell_moment_muB": {"r²SCAN+rVV10": 0.0, "HSE06+rVV10": 0.0, "rev-vdW-DF2": 0.0, "RPBE": 0.0}, "highest_filled_and_lowest_empty_level_from_the_upper_vacuum_eV": {"r²SCAN+rVV10": [-5.74, -4.41], "HSE06+rVV10": [-6.07, -4.24]}}, "top_of_the_path": {"height_A": -0.07, "nearest_neighbours_A": {"W": [2.18, 2.18, 2.23], "S": [2.29, 2.42, 2.42, 2.42, 2.42]}, "guest_hirshfeld_moment_muB": 0.0, "guest_bader_charge_e": 0.04, "largest_move_of_a_sheet_atom_A": 0.44, "cell_moment_muB": {"r²SCAN+rVV10": 0.0, "HSE06+rVV10": 0.0, "rev-vdW-DF2": 0.0, "RPBE": 0.0}, "highest_filled_and_lowest_empty_level_from_the_upper_vacuum_eV": {"r²SCAN+rVV10": [-5.23, -4.82], "HSE06+rVV10": [-5.5, -4.67]}, "energy_of_bending_the_sheet_alone_eV": 3.52}, "path": {"about": "From above to below, in r²SCAN+rVV10, without the finer mesh. Energies count from the landing from above, and the images' include the smearing's entropy.", "steps": [{"minimum_eV": 0.0, "height_A": 1.7, "nearest_neighbours_A": {"W": [2.48, 2.48, 2.48]}}, {"hop": "climbed", "top_eV": 4.75, "images_height_A": [1.7, 1.66, 1.23, 0.7, -0.07, -0.71, -1.14, -1.61, -2.14], "images_eV": [0.0, 0.35, 1.25, 2.62, 4.75, 3.43, 2.84, 2.23, 1.71], "images_cell_moment_muB": [0, 0, 0, 0, 0, 0, 0, 0, 0]}, {"minimum_eV": 1.71, "height_A": -2.14, "nearest_neighbours_A": {"S": [2.04, 2.04, 2.07], "W": [2.77, 2.79, 2.79]}}, {"hop": "not climbed, as it looked far lower than the highest"}, {"minimum_eV": 1.23, "height_A": -2.5, "nearest_neighbours_A": {"S": [2.09, 2.09, 2.13], "W": [2.5]}}], "crosses_this_far_from_the_axis_A": 1.7, "higher_paths_tops_eV": [5.06, 5.06]}, "structures": {"about": "Cartesian positions in Å, from r²SCAN+rVV10, of the guest and of 24 of the sheet's atoms about its way.", "cell": [[14.265, 8.236, 0.0], [-14.265, 8.236, 0.0], [0.0, 0.0, 17.0]], "empty": ["W 3.14 -1.81 -0.03", "W 1.51 0.87 -0.09", "S 3.07 0.00 1.52", "S 3.16 0.02 -1.60", "W -1.51 0.87 -0.09", "S 0.00 0.00 -1.70", "W -3.16 3.64 0.00", "S -1.54 2.66 1.52", "S -1.60 2.73 -1.60", "W 0.00 3.63 -0.03", "S 1.54 2.66 1.52", "S 1.60 2.73 -1.60", "S 0.00 5.45 1.56", "S 0.00 5.49 -1.56", "W 3.16 3.64 0.00", "W -3.14 -1.81 -0.03", "S -1.54 -2.66 1.52", "S -1.56 -2.75 -1.60", "W 0.00 -1.75 -0.09", "S 1.54 -2.66 1.52", "S 1.56 -2.75 -1.60", "W -4.73 0.92 0.01", "S -3.07 0.00 1.52", "S -3.16 0.02 -1.60"], "landing_from_above": ["Ni 0.00 0.00 1.62", "W 3.15 -1.82 -0.03", "W 1.56 0.90 -0.08", "S 3.10 0.00 1.53", "S 3.18 0.00 -1.60", "W -1.56 0.90 -0.07", "S 0.00 0.00 -1.64", "W -3.16 3.65 0.00", "S -1.55 2.69 1.53", "S -1.60 2.75 -1.60", "W 0.00 3.64 -0.03", "S 1.55 2.69 1.53", "S 1.60 2.75 -1.60", "S 0.00 5.46 1.56", "S 0.00 5.50 -1.56", "W 3.16 3.65 0.00", "W -3.15 -1.82 -0.03", "S -1.55 -2.68 1.53", "S -1.59 -2.76 -1.61", "W 0.00 -1.81 -0.08", "S 1.55 -2.68 1.53", "S 1.59 -2.76 -1.61", "W -4.74 0.91 0.00", "S -3.10 0.00 1.53", "S -3.18 0.00 -1.60"], "landing_from_below": ["Ni 1.64 0.95 -2.59", "W 3.14 -1.83 -0.04", "W 1.50 0.87 -0.10", "S 3.06 0.00 1.49", "S 3.23 -0.03 -1.66", "W -1.52 0.88 -0.10", "S -0.05 -0.03 -1.75", "W -3.16 3.64 0.01", "S -1.53 2.66 1.52", "S -1.61 2.74 -1.61", "W -0.02 3.64 -0.04", "S 1.53 2.65 1.49", "S 1.59 2.82 -1.66", "S 0.00 5.45 1.56", "S -0.01 5.51 -1.56", "W 3.17 3.64 -0.01", "W -3.14 -1.81 -0.03", "S -1.53 -2.66 1.52", "S -1.57 -2.76 -1.60", "W 0.01 -1.75 -0.10", "S 1.54 -2.66 1.52", "S 1.57 -2.76 -1.61", "W -4.74 0.92 0.01", "S -3.07 0.00 1.52", "S -3.17 0.02 -1.60"], "top_of_the_path": ["Ni 0.00 1.74 -0.12", "W 3.22 -1.86 -0.03", "W 1.93 0.72 -0.11", "S 3.28 -0.09 1.59", "S 3.37 -0.10 -1.72", "W -1.93 0.72 -0.11", "S 0.00 -0.01 -1.59", "W -3.20 3.67 0.00", "S -1.58 2.67 1.45", "S -1.62 2.79 -1.58", "W 0.00 3.96 0.00", "S 1.58 2.67 1.45", "S 1.62 2.79 -1.58", "S 0.00 5.62 1.65", "S 0.00 5.67 -1.60", "W 3.20 3.67 0.00", "W -3.22 -1.86 -0.03", "S -1.56 -2.65 1.53", "S -1.59 -2.76 -1.59", "W 0.00 -1.81 -0.07", "S 1.56 -2.65 1.53", "S 1.59 -2.76 -1.59", "W -4.83 0.87 -0.02", "S -3.28 -0.09 1.59", "S -3.37 -0.10 -1.72"]}, "run_times": ["relaxation with r²SCAN+rVV10 in our DFT code (3 atoms): 5 s on 8 vCPUs (AMD EPYC).", "starting structures, relaxed by the learned potential PET-MAD-S 1.6 (80 atoms): 53 s on 4 vCPUs (AMD EPYC).", "r²SCAN+rVV10 relaxations in our DFT code, with searches for lower electronic states, 25 runs (80 to 81 atoms): 63 to 585 s each on 16 vCPUs (AMD EPYC).", "a search for resting places and paths, by the learned potential PET-MAD-S 1.6 (81 atoms): 1,299 s on 8 vCPUs (AMD EPYC).", "r²SCAN+rVV10 climbing elastic band in our DFT code, with a search for lower electronic states at its top, 4 runs (81 atoms): 613 to 2,867 s each on 16 vCPUs (AMD EPYC).", "single points in our DFT code, with searches for lower electronic states, by r²SCAN+rVV10, rev-vdW-DF2, RPBE, 5 runs (1 to 81 atoms): 107 to 2,383 s each on 16 vCPUs (AMD EPYC).", "HSE06+rVV10 single point in our DFT code, started from r²SCAN+rVV10's, with searches for lower electronic states, 5 runs (1 to 81 atoms): 30 to 74 s each on one H200.", "single points in our DFT code, with searches for lower electronic states, by r²SCAN+rVV10 (80 atoms): 229 s on 16 vCPUs (AMD EPYC).", "r²SCAN+rVV10 relaxation of the solid metal in our DFT code (1 atoms): 8 s on 8 vCPUs (AMD EPYC)."]}